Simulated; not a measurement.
{"formula": "BiCdS2Br", "space_group": "C2/m", "property": "orbital make-up of the electronic states", "method": {"name": "r²SCAN, with Löwdin's projections of the states", "program": "our DFT code", "known_error": "In our tests on 61 crystals, our DFT code and VASP agreed within 0.05 eV on a centre and 1 point on a share nine times in ten, but another choice of orbitals often changes a share by 10 to 60% of itself, and typically moves a centre by 0.1 eV, or by 0.3 for an early metal's d and 0.7 for a metal's p."}, "notes": ["Our DFT code projects the states on free atoms' orbitals, made orthogonal by Löwdin's method, and our own script averages over energy, so counts and shares are approximate.", "A shell's centre is the mean energy of the middle 80% of its filled states, over all its element's atoms, and its marks are the means around their 10% and 90% points. Its count includes its share of the bonds, so a formally empty shell has one too.", "In our tests against measurement (in arXiv:1505.05245 and arXiv:2007.11150), r²SCAN put the d states of Zn and Cd 1.6 to 3.2 eV too high.", "Energies are from the valence-band top, and states are counted down to −17 eV. A shell may have gaps between its marks, so its centre is a mean and needn't be a level. Weight in a distant band can pull a mark far out, and the centre too.", "The shares of the highest filled and the lowest empty state are means over any states that are degenerate with them. Those within 0.3 eV can differ, since a flatter band nearby can outweigh that state.", "The rest of the states lies in shells that aren't named, such as most elements' outer s, or in no orbital, as between the atoms. Most metals' empty p shells aren't projected on, so their neighbours' counts and shares take in part of that weight.", "These states are calculated without spin–orbit coupling, which would split Bi 6p and Br 4p.", "The remaining notes are on the crystal's structure and ground state.", "Without spin–orbit coupling, the gap in r²SCAN of a compound of Pb, Bi or Po can be far wider than the real one, as it is in PbTe and Bi₂Te₃.", "With spin–orbit coupling a gap in r²SCAN is usually too narrow, so it needn't be nearer the real one than the gap without."], "structure": {"cell": {"a": 13.073, "b": 4.03, "c": 9.656, "beta": 91.58}, "sites": [["Bi", "4i", 0.283, 0, 0.1941], ["Cd", "2a", 0, 0, 0], ["Cd", "2c", 0, 0, 0.5], ["S", "4i", 0.0812, 0, 0.7564], ["S", "4i", 0.3563, 0, 0.9464], ["Br", "4i", 0.3625, 0, 0.57]], "relaxed_in": "r²SCAN", "starting_structure": "a measured one from the Crystallography Open Database"}, "values": {"filled_shells": {"Bi 6s": {"electrons_per_atom": 1.9, "centre_eV": -9.86, "lower_mark_eV": -13.4, "upper_mark_eV": -3.8}, "Bi 6p": {"electrons_per_atom": 2.2, "centre_eV": null, "lower_mark_eV": null, "upper_mark_eV": -1.4}, "Cd 4d": {"electrons_per_atom": 10.0, "centre_eV": -7.61, "lower_mark_eV": -7.8, "upper_mark_eV": -7.4}, "S 3p": {"electrons_per_atom": 4.8, "centre_eV": -2.07, "lower_mark_eV": -4.8, "upper_mark_eV": -0.5}, "Br 4p": {"electrons_per_atom": 5.6, "centre_eV": -1.88, "lower_mark_eV": -3.7, "upper_mark_eV": -0.8}}, "shares_within_0.3_eV_of_the_valence_band_top_percent": {"S 3p": 81, "Br 4p": 8, "Bi 6s": 4, "Cd 4d": 4, "Bi 6p": 1, "the rest": 2}, "shares_within_0.3_eV_of_the_conduction_band_bottom_percent": {"Bi 6p": 60, "S 3p": 13, "Br 4p": 3, "Bi 6s": 1, "the rest": 24}, "shares_of_the_highest_filled_state_percent": {"S 3p": 82, "Br 4p": 8, "Cd 4d": 4, "Bi 6s": 3, "Bi 6p": 1, "the rest": 2}, "shares_of_the_lowest_empty_state_percent": {"Bi 6p": 65, "S 3p": 5, "Br 4p": 4, "Bi 6s": 1, "the rest": 25}}, "ground_state": {"method": "r²SCAN", "program": "our DFT code", "energy_above_hull_meV_per_atom": 0, "magnetic_order": "none"}, "notes_on_the_results": {"notes": ["Part of Bi 6p lies far down, among the s bands, which pull its lower mark down to −11.8 eV, and can pull its centre too, which comes out at −3.82 eV, so neither is given as a value."]}, "run_times": {"this_property": ["Our DFT code, r²SCAN single point with density of states (10 atoms, 147 k-points, 1,350-point k-mesh for the density of states): 32 s on 16 vCPUs (AMD EPYC)."]}}